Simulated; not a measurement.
{"formula": "CdS", "space_group": "F-43m", "property": "vacancy", "of": {"defect": "Cd vacancy", "charge": 0}, "method": {"name": "r²SCAN supercell, relaxed in a fixed cell", "program": "dft", "known_error": "In 25 pure metals the vacancy's energy was 0.3 eV from the measured one on average and up to 1.1 eV off, and five vacancies other than O's in compounds with a gap were 0.2 to 1.1 eV too low; no alloy or metallic compound was checked, and of magnetic compounds only two oxides, whose O vacancies were 0.3 and 0.9 eV too high."}, "notes": ["Those differ slightly, which adds to the error of any difference between the runs, and can by itself fail a check.", "It is in a supercell of 64 atoms that repeats every 11.8 Å.", "In the compound the chemical potential of Cd is at most its element's, and wherever it is lower, the vacancy costs less by as much.", "Only the neutral defect was calculated, though in a crystal with a gap a charged one may cost less.", "The remaining notes are on the crystal's structure and ground state.", "The gap in r²SCAN is typically 20 to 30% too narrow, by our tests."], "caution": "Some of these results are doubtful; see the notes after them.", "structure": {"cell": {"a": 5.878}, "sites": [["Cd", "4a", 0, 0, 0], ["S", "4c", 0.25, 0.25, 0.25]], "relaxed_in": "r²SCAN", "starting_structure": "a measured one from the Crystallography Open Database"}, "values": {"formation_energy_with_its_atom_put_in_its_element_eV": 4.35, "element_as": "hcp Cd (space group P6_3/mmc)", "change_of_net_moment_muB": 0.0}, "ground_state": {"method": "r²SCAN", "program": "dft", "energy_above_hull_meV_per_atom": 0, "magnetic_order": "none"}, "notes_on_the_results": {"notes": ["With no atom moved, it would take 4.83 eV in a run without spin, and perhaps far less with spin.", "Relaxing moves the nearest atoms: 4 S by 0.12 to 0.63 Å inwards. That counts only the distance from the site, and the whole move is up to 1.03 Å. The only distance that shortens by 0.4 Å or more, to under 3.6 Å, is S–S, from 4.16 to 2.11 Å.", "The crystal's gap in r²SCAN is 1.54 eV, and the vacancy leaves no level deep in it, and no free electrons or holes. Its filled levels lie up to about 0.1 eV above the valence band.", "A learned potential (PET-OMat) gave DFT its first guess, and found no other low minimum by pushing the atoms around this vacancy. A further starting structure for DFT had a new bond between two of the vacancy's anions. That gave the lowest form. Also relaxed: the same site from its first guess, 0.24 eV higher (its largest move is S's 0.11 Å)."]}, "run_times": {"this_property": ["The learned potential PET-OMat, relaxations of a supercell with a vacancy (63 atoms, 1 defect position): 35 s on 16 vCPUs (AMD EPYC).", "r²SCAN relaxation in a fixed cell, 4 runs (4 k-points): from 22 s (63 atoms, 5 steps) to 34 s (63 atoms, 6 steps) on 16 vCPUs (AMD EPYC), summing to 2.0 min.", "r²SCAN single point, 6 runs: from 4 s (2 atoms, 128 k-points) to 79 s (63 atoms, 4 k-points, spin-polarised) on 4 vCPUs (AMD EPYC), summing to 4.7 min.", "r²SCAN single point, 4 runs (63 atoms): from 34 s (4 k-points, spin-polarised) to 61 s (3×3×3 k-mesh) on 16 vCPUs (AMD EPYC), summing to 3.0 min.", "r²SCAN single point (63 atoms, 4 k-points, spin-polarised): 2.3 min on 16 vCPUs (AMD EPYC).", "Together these used 2.4 vCPU-hours.", "Its runs, timed or not, include those on the perfect crystal, but not any shared ones behind its element's energy."]}}